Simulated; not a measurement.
{"formula": "V3CrIr4", "space_group": "Cmmm", "property": "magnetic ordering temperature, exchange couplings and magnons", "method": {"name": "r²SCAN linear response, with a classical Monte Carlo", "program": "The DFT code and UppASD 6.0.2"}, "notes": ["The spins are turned slightly, with all the electrons free to relax, and the energy is mapped on E = −Σ J e·e over pairs of unit vectors, so a positive J favours parallel spins.", "The Curie–Weiss temperature is much rougher than an ordering temperature, and can have the wrong sign where couplings compete.", "A coupling's neighbours are the number of such pairs that an atom of its first site has, on average.", "An element's sites are numbered as they come in the structure.", "The values leave out spin–orbit coupling.", "The remaining notes are on the crystal's structure and ground state.", "r²SCAN puts the magnetic metals Cr, Fe and Co too low in energy beside many of their compounds, so one that has been made can seem unstable, most of all where that element is among its competing phases.", "r²SCAN can give a metal moments that are too large, or that the real one lacks, and can choose the wrong order."], "values": {"curie_temperature_K": 394, "mean_field_temperature_K": 796, "curie_weiss_temperature_K": -551, "model_keeps_the_order": true, "magnon_bandwidth_meV": 419, "mean_spins_with_what_they_induce_μB": {"V1": 0.51, "V2": 0.83, "Cr": 1.94}, "chief_couplings": [{"pair": "V2–Cr", "distance_Å": 2.62, "neighbours": 2, "spins": "opposed", "J_meV": -62.1}, {"pair": "V2–Cr", "distance_Å": 4.62, "neighbours": 4, "spins": "opposed", "J_meV": -3.7}, {"pair": "V1–V2", "distance_Å": 2.9, "neighbours": 4, "spins": "parallel", "J_meV": 9.5}, {"pair": "V2–V2", "distance_Å": 3.49, "neighbours": 1, "spins": "parallel", "J_meV": -10.8}, {"pair": "V2–V2", "distance_Å": 3.61, "neighbours": 2, "spins": "parallel", "J_meV": -3.6}, {"pair": "V1–Cr", "distance_Å": 3.59, "neighbours": 2, "spins": "opposed", "J_meV": -3.7}, {"pair": "V1–Cr", "distance_Å": 3.89, "neighbours": 2, "spins": "opposed", "J_meV": -1.9}, {"pair": "V1–Cr", "distance_Å": 5.32, "neighbours": 4, "spins": "opposed", "J_meV": 5.3}, {"pair": "V1–Cr", "distance_Å": 5.52, "neighbours": 4, "spins": "opposed", "J_meV": -6.4}, {"pair": "Cr–Cr", "distance_Å": 3.92, "neighbours": 2, "spins": "parallel", "J_meV": 8.8}, {"pair": "Cr–Cr", "distance_Å": 5.29, "neighbours": 4, "spins": "parallel", "J_meV": 12.5}]}, "structure": {"cell": {"a": 7.184, "b": 7.777, "c": 3.918}, "sites": [["V", "2a", 0, 0, 0], ["V", "4j", 0, 0.2755, 0.5], ["Cr", "2b", 0.5, 0, 0], ["Ir", "4e", 0.25, 0.25, 0], ["Ir", "4h", 0.2309, 0, 0.5]], "relaxed_in": "r²SCAN", "starting_structure": "a calculated one, made by putting other elements into a structure from the Materials Project or the Crystallography Open Database and relaxing it with the learned potential PET-OMat"}, "ground_state": {"method": "r²SCAN", "program": "dft", "energy_above_hull_meV_per_atom": 24, "magnetic_order": "ferrimagnetic"}, "notes_on_the_results": {"notes": ["In this calculation it is a metal.", "All of one atom's couplings add up to: V1 +56.5, V2 +132, Cr +322 meV. In such a sum each counts as positive where it favours this order. The model fades them out between 12 and 24 Å, and each sum is of the faded ones, though the chief couplings are given whole. In the model, parallel spins lie 143 meV per spin above this order, with the structure held.", "In the model this order is stable against every small turn, so no spiral, canting or other order lies lower.", "Near its ordering temperature its more weakly coupled spins have lost most of their order, which loosens the ties among the rest. So that temperature is from a second Monte Carlo, on a larger sample that is shaped for the stiffness left there. It is only an estimate, and may be the temperature at which the order spreads across one of that sample's layers. Pairs with the small moments of V1 and V2 carry 89% of the couplings. Such moments change their size as they turn, which the model leaves out, so the temperatures are rough. Couplings that oppose this order cancel 30% of those that favour it. The Monte Carlo's figure is sensitive to errors in that share. In a ferrimagnet the Curie–Weiss temperature describes only the susceptibility far above the transition, and says little about the transition itself.", "The magnons are from linear spin-wave theory without anisotropy, and the long waves' energy doesn't go as the square of their wavevector, so no stiffness is given for them. The higher magnons would be broadened by the electrons' spin flips.", "The response is on a k-mesh of 1,000 points, with a smearing of 0.1 eV.", "A metal's distant couplings converge slowly. In our test on 142 metals of up to 16 atoms, by the force theorem, a k-mesh 1.5 times as fine, with the couplings faded out by 36 Å, changed the mean-field temperature by a median 1%. It changed those stiffnesses and magnon speeds that we would give as values by a median 3%, and one in ten by over 14%, and it reversed the order's stability against small turns in 9 of the metals."]}, "run_times": {"this_property": ["r²SCAN single point (8 atoms, 128 k-points, spin-polarised, light settings): 15 s on 4 vCPUs (AMD EPYC).", "r²SCAN single point with exchange couplings (8 atoms, 1,000 k-points, spin-polarised): 7.8 min on 16 vCPUs (Intel Xeon).", "UppASD, classical Heisenberg Monte Carlo temperature scan with the model's ground state and spin waves (4 spins and 4,224 couplings per cell, supercells of some thousands of spins): 6.6 min on 4 vCPUs (AMD EPYC).", "UppASD, classical Heisenberg Monte Carlo temperature scan on a larger sample (a supercell of some tens of thousands of spins): 14 min on 16 vCPUs (AMD EPYC).", "Together these used 6.4 vCPU-hours."]}}